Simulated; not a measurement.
{"formula": "C4H8Br2O2Zn", "space_group": "P2_1/c", "property": "effective masses", "method": {"name": "r²SCAN+rVV10 without spin–orbit coupling or phonons, as the bare bands' conductivity masses, averaged over each edge's carriers at 300 K", "program": "The DFT code and BoltzTraP2 26.3.1", "known_error": "We have no test on bands as narrow as its holes', whose masses depend strongly on the functional, and whose real carriers often hop as small polarons, while in our tests the electrons' masses of 12 semiconductors were 8% off HSE06's."}, "notes": ["A carrier's mass is the harmonic mean over directions.", "The distance to the next band is the least at one k-point, among the states within 0.1 eV of the edge.", "Coordinates of k are in the reciprocal axes of the conventional cell.", "The remaining notes are on the crystal's structure and ground state.", "The gap in r²SCAN+rVV10 is typically 20 to 30% too narrow, by our tests."], "caution": "Some of these results are doubtful; see the notes after them.", "values": {"electron_mass_mₑ": 1.2, "electron_masses_by_direction_mₑ": {"at 9° from a": 0.91, "at 9° from the normal to the ab plane": 1.2, "along b": 1.5}, "electron_density_of_states_mass_mₑ": 1.1, "effective_density_of_conduction_states_at_300_K_per_cm3": 3e+19, "conduction_bottom_at": "Γ", "distance_to_the_next_conduction_band_eV": 0.12, "hole_mass_mₑ": 14, "hole_masses_by_direction_mₑ": {"along b": 7.4, "at 12° from a": 18, "at 12° from the normal to the ab plane": 33}, "hole_density_of_states_mass_mₑ": 14, "effective_density_of_valence_states_at_300_K_per_cm3": 1.3e+21, "valence_top_at": "near k = (0.1, 0, −0.57)", "distance_to_the_next_valence_band_eV": 0.0}, "structure": {"cell": {"a": 7.065, "b": 11.779, "c": 11.086, "beta": 119.25}, "sites": [["Zn", "4e", 0.1151, 0.1836, 0.2694], ["H", "4e", 0.1324, 0.5561, 0.8442], ["H", "4e", 0.1464, 0.1326, 0.9787], ["H", "4e", 0.2242, 0.6167, 0.572], ["H", "4e", 0.2382, 0.5066, 0.0173], ["H", "4e", 0.2761, 0.5537, 0.444], ["H", "4e", 0.3545, 0.0805, 0.1415], ["H", "4e", 0.4047, 0.6925, 0.0191], ["H", "4e", 0.4896, 0.6397, 0.902], ["C", "4e", 0.1765, 0.5498, 0.4941], ["C", "4e", 0.1912, 0.0655, 0.0562], ["C", "4e", 0.2783, 0.5279, 0.9363], ["C", "4e", 0.4523, 0.6169, 0.9838], ["O", "4e", 0.045, 0.0705, 0.1129], ["O", "4e", 0.3521, 0.0742, 0.3986], ["Br", "4e", 0.1818, 0.6817, 0.1955], ["Br", "4e", 0.2878, 0.1545, 0.7544]], "relaxed_in": "r²SCAN+rVV10", "starting_structure": "a measured one from the Crystallography Open Database"}, "ground_state": {"method": "r²SCAN+rVV10", "program": "dft", "energy_above_hull_meV_per_atom": 164, "magnetic_order": "none"}, "notes_on_the_results": {"notes": ["The valence band comes within 0.02 eV of its top at Γ too.", "The interpolation failed our checks on a uniform k-mesh of 72 points, so these masses are from one of 192, with any finer points near the band edges.", "A check of the slopes at some points suggests that the interpolation makes the holes about 12% too heavy."]}, "run_times": {"this_property": ["r²SCAN+rVV10 single point with band energies, 13 runs (68 atoms, 12 k-points): from 10 s (bands at 1 k-point) to 2.5 min (bands at 748 k-points) on 16 vCPUs (AMD EPYC), summing to 14 min.", "BoltzTraP2, band interpolation and Boltzmann transport (68 atoms, 18 bands, 398 irreducible k-points): 7 s on 4 vCPUs (AMD EPYC).", "BoltzTraP2, band interpolation and Boltzmann transport (68 atoms, 18 bands, 1,410 irreducible k-points): 66 s on 32 vCPUs (AMD EPYC).", "Together these used 4.4 vCPU-hours."]}}